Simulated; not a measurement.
{"formula": "Sr2IrGa3", "space_group": "P6_3/mmc", "property": "orbital make-up of the electronic states", "method": {"name": "r²SCAN, with Löwdin's projections of the states", "program": "our DFT code", "known_error": "In our tests on 61 crystals, our DFT code and VASP agreed within 0.05 eV on a centre and 1 point on a share nine times in ten, but another choice of orbitals often changes a share by 10 to 60% of itself, and typically moves a centre by 0.1 eV, or by 0.3 for an early metal's d and 0.7 for a metal's p."}, "notes": ["Our DFT code projects the states on free atoms' orbitals, made orthogonal by Löwdin's method, and our own script averages over energy, so counts and shares are approximate.", "A shell's centre is the mean energy of the middle 80% of its filled states, over all its element's atoms, and its marks are the means around their 10% and 90% points. Its count includes its share of the bonds, so a formally empty shell has one too.", "Energies are from the Fermi level, and states are counted down to −12 eV, or −17 for Ga 4s and Ga 4p. A shell may have gaps between its marks, so its centre is a mean and needn't be a level. Weight in a distant band can pull a mark far out, and the centre too.", "Densities of states are of both spins, and are converged to about 5%, except beside narrow peaks and in dips. Those at the Fermi level are averaged over about 0.1 eV, so beside a steep edge they take in its tail.", "The rest of the states lies in shells that aren't named, such as most elements' outer s, or in no orbital, as between the atoms. Most metals' empty p shells aren't projected on, so their neighbours' counts and shares take in part of that weight.", "The empty d shell of Sr is projected on for the shares, and not for the counts.", "The d shell of Sr is wide enough to take in part of the neighbours' states, so its weight at the Fermi level can be too high.", "These states are calculated without spin–orbit coupling, which would split Ir 5d."], "values": {"filled_shells": {"Ir 5d": {"electrons_per_atom": 8.2, "centre_eV": -2.37, "lower_mark_eV": -4.0, "upper_mark_eV": -1.2}, "Ga 4s": {"electrons_per_atom": 1.3, "centre_eV": -6.16, "lower_mark_eV": -9.1, "upper_mark_eV": -2.3}, "Ga 4p": {"electrons_per_atom": 2.5, "centre_eV": -2.58, "lower_mark_eV": -6.7, "upper_mark_eV": -0.4}}, "states_at_the_fermi_level_per_eV_per_atom": 0.43, "mean_states_per_eV_per_atom_in_ranges_from_the_fermi_level": {"−1.5 to 0 eV": 0.49, "−0.3 to 0 eV": 0.48, "0 to 0.3 eV": 0.38, "0 to 1.5 eV": 0.37}, "shares_at_the_fermi_level_percent": {"Ga 4p": 48, "Sr 4d": 25, "Ir 5d": 17, "Ga 4s": 4, "the rest": 6}, "states_at_the_fermi_level_per_eV_per_atom_of_its_element": {"Sr 4d": 0.33, "Ir 5d": 0.44, "Ga 4s": 0.031, "Ga 4p": 0.41}}, "structure": {"cell": {"a": 5.792, "c": 8.75}, "sites": [["Sr", "4f", "1/3", "2/3", 0.0496], ["Ir", "2a", 0, 0, 0], ["Ga", "6h", 0.8464, 0.6928, 0.25]], "relaxed_in": "r²SCAN", "starting_structure": "a calculated one from the Alexandria database"}, "ground_state": {"method": "r²SCAN", "program": "our DFT code", "energy_above_hull_meV_per_atom": 35, "magnetic_order": "none"}, "notes_on_the_results": {"notes": ["Within 1.5 eV of the Fermi level the density of states, per eV and atom and averaged over about 0.1 eV, is highest (0.82) at −0.90 eV. It stays above half of that from −1.13 to +0.13 eV. Within 1.5 eV of the Fermi level it is lowest (0.26) at +0.70 eV."]}, "run_times": {"this_property": ["Our DFT code, r²SCAN single point with density of states, 2 runs (12 atoms, 196 k-points, 1,352-point k-mesh for the density of states): 19 s each on 16 vCPUs (AMD EPYC).", "Of these, the runs added for the analysis of the shells (methods run: r²SCAN) used 5.1 vCPU-minutes.", "Of these, the runs added for the analysis of the Fermi level (methods run: r²SCAN) used 5.1 vCPU-minutes.", "A calculation may also rest on runs that weren't added for it."]}}